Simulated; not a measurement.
{"formula": "K2CaCdSb2", "space_group": "P-4m2", "property": "effective masses", "method": {"name": "r²SCAN+rVV10 without spin–orbit coupling or phonons, as the bare bands' conductivity masses, averaged over each edge's carriers at 300 K", "program": "The DFT code and BoltzTraP2 26.3.1", "known_error": "In our tests against HSE06 with spin–orbit coupling, r²SCAN's mean masses were 8% off for the electrons of 12 semiconductors and 13% off for the holes of nine, which were mostly too light."}, "notes": ["A carrier's mass is the harmonic mean over directions.", "The distance to the next band is the least at one k-point, among the states within 0.1 eV of the edge.", "Spin–orbit coupling on its heavy atoms can change the masses markedly.", "Spin–orbit coupling splits a degenerate valence top, and can make the holes' density-of-states mass lighter.", "Values are capped at 50 mₑ. A heavier mass is only rough, and the interpolation's noise can make it far too light.", "The remaining notes are on the crystal's structure and ground state.", "Without spin–orbit coupling, a narrow gap in r²SCAN+rVV10 of a compound of Sb, Te, Hg or Tl can be too wide as well as too narrow.", "With spin–orbit coupling a gap in r²SCAN+rVV10 is usually too narrow, so it needn't be nearer the real one than the gap without."], "caution": "Some of these results are doubtful; see the notes after them.", "values": {"electron_mass_mₑ": 0.16, "electron_masses_by_direction_mₑ": {"in the ab plane": 0.14, "along c": 0.2}, "electron_density_of_states_mass_mₑ": 0.15, "effective_density_of_conduction_states_at_300_K_per_cm3": 1.5e+18, "conduction_bottom_at": "Γ", "distance_to_the_next_conduction_band_eV": 0.79, "hole_mass_mₑ": 0.85, "hole_masses_by_direction_mₑ": {"in the ab plane": 0.57, "along c": "over 50"}, "hole_density_of_states_mass_mₑ": 5.0, "effective_density_of_valence_states_at_300_K_per_cm3": 2.8e+20, "valence_top_at": "Γ", "distance_to_the_next_valence_band_eV": 0.0}, "structure": {"cell": {"a": 4.954, "c": 8.315}, "sites": [["K", "2g", 0, 0.5, 0.354], ["Ca", "1a", 0, 0, 0], ["Cd", "1b", 0.5, 0.5, 0], ["Sb", "2g", 0, 0.5, 0.7866]], "relaxed_in": "r²SCAN+rVV10", "starting_structure": "a calculated one from the Open Quantum Materials Database"}, "ground_state": {"method": "r²SCAN+rVV10", "program": "dft", "energy_above_hull_meV_per_atom": 0, "magnetic_order": "none"}, "notes_on_the_results": {"notes": ["Holes, whose edge lies at Γ: 0.57 mₑ in the ab plane and 160 along c, with a harmonic mean of 0.85. Their density-of-states mass, with all bands and valleys, is 5.03 mₑ. Two bands meet at the edge, to within 5 meV.", "With spin–orbit coupling the valence top is at Z, so the holes' masses may differ from these."]}, "run_times": {"this_property": ["r²SCAN+rVV10 single point with band energies, 2 runs (6 atoms, 75 k-points): 5 s (bands at 1 k-point) and 8 s (bands at 40 k-points) on 4 vCPUs (AMD EPYC).", "r²SCAN+rVV10 single point with band energies, 5 runs (6 atoms, 75 k-points): from 6 s to 9 s (both of those: bands at 320 k-points) on 16 vCPUs (AMD EPYC), summing to 38 s.", "BoltzTraP2, band interpolation and Boltzmann transport (6 atoms, 4 bands, 655 irreducible k-points): 33 s on 4 vCPUs (AMD EPYC).", "Together these used 13 vCPU-minutes."]}}